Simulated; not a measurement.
{"formula": "ZrMnAs", "space_group": "P-62m", "property": "magnetocrystalline anisotropy and orbital moments", "method": {"name": "r²SCAN with spin–orbit coupling, in the projected form, by second variation, summed by tetrahedra, without the spins' canting", "program": "dft", "known_error": "On 20 ferromagnetic metals in our tests, given their measured structures and orders, it had the measured easy direction for 16 and the anisotropy constant within a factor of two for 10, but another order can reverse its sign. r²SCAN has no unique form for spins that can tilt. On 60 random magnets with small cells, in the DFT code but with smearing, older PAW data and coarser k-meshes, the spin–orbit part in its multicollinear form, which we trust less, differed from the projected form's by a median of 21%, and had the other sign for 6."}, "notes": ["The anisotropy is for 0 K, and includes the dipolar energy. We haven't tested the orbital moments against measurements.", "An element's sites are numbered as they come in the structure.", "The remaining notes are on the crystal's structure and ground state.", "A non-collinear magnetic order, of which none was calculated, may be lower.", "r²SCAN can give a metal moments that are too large, or that the real one lacks, and can choose the wrong order.", "r²SCAN's large moments on Mn made several metals' volumes over 5% too large in our tests."], "caution": "Some of these results are doubtful; see the notes after them.", "structure": {"cell": {"a": 6.815, "c": 3.741}, "sites": [["Zr", "3f", 0.4073, 0, 0], ["Mn", "3g", 0.7533, 0, 0.5], ["As", "1a", 0, 0, 0], ["As", "2d", "1/3", "2/3", 0.5]], "relaxed_in": "r²SCAN", "starting_structure": "a calculated one from the Alexandria database"}, "values": {"anisotropy_constant_MJ_per_m3": 0.018, "anisotropy_energy_meV_per_magnetic_atom": 0.0055, "easy_axis": "a", "hard_axis": "[120]", "direction_is_clear_of_the_k_point_error": false, "orbital_moments_μB": {"spins along a": {"Zr": -0.003, "Mn": 0.022}, "spins along c": {"Zr": -0.005, "Mn": 0.026}}}, "ground_state": {"method": "r²SCAN", "program": "dft", "energy_above_hull_meV_per_atom": 26, "magnetic_order": "antiferromagnetic"}, "notes_on_the_results": {"notes": ["In the calculated order, spins are parallel out to 3.74 Å, and opposed in 2/3 of the Mn–Mn pairs at 4.53 Å and in none at 4.74 Å. The real crystal's pattern can be another.", "Spin–orbit coupling is added to the collinear state by second variation. In r²SCAN the spin moments within atomic spheres are Zr ±0.29 and ±0.07; Mn ±3.34; As1 ±0.03 μB.", "The easiest direction comes out as a. Spins along c cost 0.0055 meV per magnetic atom more, and along [120], the hardest, 0.0135. The barrier between the first two is K = 0.0176 MJ/m³, to within about 0.0099 from the k-points and how they are summed. K is too near its error, so which direction is easier isn't settled. The order has less symmetry than the crystal, and this is for the domain whose spins are reversed by the shortest step along [110] and kept by that along a.", "In meV per magnetic atom, the energy along c less that along a is made of +0.0076 from spin–orbit coupling in second variation with smearing, −0.0022 from removing the smearing and +0.0001 from the dipolar fields between the atoms (without a sample's shape). Half the change in each element's spin–orbit energy is Zr +0.0234, Mn −0.0174, As +0.0025. That splits what two elements cause together equally between them, and would add up to the first part if second order were exact.", "Orbital moments are means over a site's atoms, projected on orthogonalised (Löwdin) atomic orbitals, in second variation, and positive where parallel to the atom's spin.", "The elements' parts nearly cancel, so second variation may be far off a self-consistent result.", "The dipolar part is summed over the spin density of the run without spin–orbit coupling. It leaves out each atom's field on itself, taking an atom to be all the points that lie nearest to it. With touching spheres as the atoms, it would be +0.0000 meV per magnetic atom, in place of +0.0001.", "In its projected form, r²SCAN sees the spin density only along the direction that is being tested, so a tilt of the spins away from that direction has no exchange field. Symmetry lets the spins cant when they lie along some of these directions. The projected form leaves out the energy of that canting, which can exceed the whole anisotropy, and reverse its sign.", "The finest k-mesh has 1,296 points. The directions' energies are summed on it by tetrahedra, which have no smearing but converge more slowly with the k-mesh. The density, the spin and orbital moments and the elements' shares have a Gaussian smearing of 0.1 eV. The PAW data and the cutoff, of 528 eV, are the defaults of the DFT code.", "The remaining notes are on the crystal's structure and ground state.", "In its magnetic order, a distortion strains the crystal by up to 0.3% and shifts atoms by up to 0.02 Å, which is averaged out in the structure that is given."]}, "run_times": {"this_property": ["r²SCAN single point (18 atoms, 162 k-points, spin-polarised): 52 s on 8 vCPUs (Intel Xeon).", "NumPy and SciPy, dipolar sum over the spin density: 8 s on 8 vCPUs (Intel Xeon).", "r²SCAN single point with force-theorem magnetic anisotropy, continued from the converged state (18 atoms, 162 k-points, 1,296-point k-mesh for the non-self-consistent bands, spin-polarised): 12 min on 8 vCPUs (Intel Xeon).", "Together these used 1.8 vCPU-hours."]}}